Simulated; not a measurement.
{"material": "amorphous Sn₀.₆Al₀.₄O₁.₈ on 4H-SiC", "family": "amorphous insulators on GaN and silicon carbide", "design": {"channel": "4H-SiC", "host": "Sn", "guest": "Al", "share": 0.4, "nitrogen": 0}, "what": "one periodic stack of amorphous Sn₀.₆Al₀.₄O₁.₈ and 4H-SiC(0001), with two interfaces", "formula": "Al16Sn24C120H24O84Si120", "method": "Quenched from the melt with the learned potential PET-MAD, and partly relaxed in r²SCAN with the channel's inner planes held. The barriers use this stack's line-up, HSE06 edges for the channel, and dielectric-dependent PBE0 edges for the vibrating glass. The channel is two mirrored halves, whose backs are capped with hydrogen and face each other across a gap.", "check_against_measurements": {"summary": "Barriers for holes were compared with 18 photoemission values from three groups, mostly of simple oxides on GaN. A change of insulator within one group's values was 0.63 eV off, against 1.03 eV for predicting no change, but among the metal oxides alone it was hardly better than predicting no change. Barriers for electrons failed the same check (1.6 eV off, no better than no change), and oxynitrides, the interface's own dipole and the other properties are unchecked.", "properties": {"barrier for holes": {"bar": "missed, with an error in a change of 0.63 eV, where 0.5 was allowed and predicting no change gives 1.03", "least_change_taken_as_resolved": "0.65 eV"}}, "failed": {"barrier for electrons": "an error in a change of 1.63 eV, against a bar of 0.50 and 1.60 for predicting no change"}}, "known_limit": "Against 12 measured cases on GaN and SiC, ten of this method's conduction edges were within about 0.8 eV, as often high as low. MgO's was about 3 eV too low, and that of an oxide of Al and Ti 1.5 eV too high. So a change in the barrier for electrons between insulators was no better than predicting none.", "caveats": ["By our own rule, a cell is partly crystallised if its cations' strongest Bragg peak is over half a perfect crystal's. Glassy ones have 0.15 to 0.4 of it, and some lie between.", "The hybrid's gaps of these glasses can miss those of real films by about 2 eV either way. Silica's is 9.9 eV against a measured 8.9 (Afanas'ev and Stesmans, 2000), and MgO's barriers on GaN are 2.3 eV for holes and 0.1 for electrons, against a measured 1.2 and 2.8 (Supardan and colleagues, 2019)."], "quench_ps": 14.1, "partly_crystallised": false, "strongest_bragg_peak_of_the_cations": 0.265, "barriers_ev": {"electrons": -1.941, "holes": 2.765}, "r2scan_gap_at_one_k_point_ev": 1.091, "largest_force_left_ev_angstrom": 0.115, "structure_from_learned_potential": {"lattice_angstrom": [[9.228, 5.328, 0.0], [-9.228, 5.328, 0.0], [0.0, 0.0, 45.503]], "sites_fractional": [["Si", 0.9979, 0.4976, 0.6006], ["Si", 0.1684, 0.8343, 0.6024], ["Si", 0.9993, 0.9984, 0.6044], ["Si", 0.1651, 0.3364, 0.6039], ["Si", 0.3324, 0.6641, 0.6038], ["Si", 0.3354, 0.1683, 0.6016], ["Si", 0.5022, 0.5041, 0.6], ["Si", 0.6665, 0.8312, 0.6039], ["Si", 0.5029, 0.0023, 0.602], ["Si", 0.6632, 0.3327, 0.6007], ["Si", 0.8336, 0.6643, 0.6035], ["Si", 0.8296, 0.1692, 0.6047], ["C", 0.1672, 0.6669, 0.5887], ["C", 0.3345, 0.0008, 0.5883], ["C", 0.1661, 0.1671, 0.59], ["C", 0.3329, 0.5001, 0.5883], ["C", 0.4998, 0.8329, 0.5896], ["C", 0.4988, 0.3349, 0.5873], ["C", 0.6704, 0.6688, 0.5881], ["C", 0.8328, 0.0015, 0.5906], ["C", 0.6661, 0.1678, 0.5878], ["C", 0.8308, 0.4994, 0.588], ["C", 0.9994, 0.832, 0.5894], ["C", 0.9977, 0.3306, 0.5884], ["Si", 0.1672, 0.6669, 0.5473], ["Si", 0.3334, 0.9999, 0.547], ["Si", 0.1661, 0.1668, 0.5478], ["Si", 0.3327, 0.5, 0.5471], ["Si", 0.4999, 0.833, 0.5477], ["Si", 0.4995, 0.3334, 0.5463], ["Si", 0.6679, 0.6676, 0.547], ["Si", 0.8333, 0.0006, 0.5482], ["Si", 0.667, 0.1667, 0.5468], ["Si", 0.8328, 0.5002, 0.5468], ["Si", 0.9995, 0.833, 0.5476], ["Si", 0.9993, 0.332, 0.5473], ["C", 0.1667, 0.5, 0.5332], ["C", 0.3333, 0.8333, 0.5332], ["C", 0.1667, 1.0, 0.5332], ["C", 0.3333, 0.3333, 0.5332], ["C", 0.5, 0.6667, 0.5332], ["C", 0.5, 0.1667, 0.5332], ["C", 0.6667, 0.5, 0.5332], ["C", 0.8333, 0.8333, 0.5332], ["C", 0.6667, 1.0, 0.5332], ["C", 0.8333, 0.3333, 0.5332], ["C", 0.0, 0.6667, 0.5332], ["C", 0.0, 0.1667, 0.5332], ["Si", 0.1667, 0.5, 0.4916], ["Si", 0.3333, 0.8333, 0.4916], ["Si", 0.1667, 1.0, 0.4916], ["Si", 0.3333, 0.3333, 0.4916], ["Si", 0.5, 0.6667, 0.4916], ["Si", 0.5, 0.1667, 0.4916], ["Si", 0.6667, 0.5, 0.4916], ["Si", 0.8333, 0.8333, 0.4916], ["Si", 0.6667, 1.0, 0.4916], ["Si", 0.8333, 0.3333, 0.4916], ["Si", 0.0, 0.6667, 0.4916], ["Si", 0.0, 0.1667, 0.4916], ["C", 0.1667, 0.6667, 0.4777], ["C", 0.3333, 0.0, 0.4777], ["C", 0.1667, 0.1667, 0.4777], ["C", 0.3333, 0.5, 0.4777], ["C", 0.5, 0.8333, 0.4777], ["C", 0.5, 0.3333, 0.4777], ["C", 0.6667, 0.6667, 0.4777], ["C", 0.8333, 0.0, 0.4777], ["C", 0.6667, 0.1667, 0.4777], ["C", 0.8333, 0.5, 0.4777], ["C", 0.0, 0.8333, 0.4777], ["C", 0.0, 0.3333, 0.4777], ["Si", 0.1667, 0.6667, 0.4362], ["Si", 0.3333, 0.0, 0.4362], ["Si", 0.1667, 0.1667, 0.4362], ["Si", 0.3333, 0.5, 0.4362], ["Si", 0.5, 0.8333, 0.4362], ["Si", 0.5, 0.3333, 0.4362], ["Si", 0.6667, 0.6667, 0.4362], ["Si", 0.8333, 0.0, 0.4362], ["Si", 0.6667, 0.1667, 0.4362], ["Si", 0.8333, 0.5, 0.4362], ["Si", 0.0, 0.8333, 0.4362], ["Si", 0.0, 0.3333, 0.4362], ["C", 1.0, 0.5, 0.4225], ["C", 0.1667, 0.8333, 0.4225], ["C", 0.0, 0.0, 0.4225], ["C", 0.1667, 0.3333, 0.4225], ["C", 0.3333, 0.6667, 0.4225], ["C", 0.3333, 0.1667, 0.4225], ["C", 0.5, 0.5, 0.4225], ["C", 0.6667, 0.8333, 0.4225], ["C", 0.5, 1.0, 0.4225], ["C", 0.6667, 0.3333, 0.4225], ["C", 0.8333, 0.6667, 0.4225], ["C", 0.8333, 0.1667, 0.4225], ["Si", 1.0, 0.5, 0.3809], ["Si", 0.1667, 0.8333, 0.3809], ["Si", 0.0, 0.0, 0.3809], ["Si", 0.1667, 0.3333, 0.3809], ["Si", 0.3333, 0.6667, 0.3809], ["Si", 0.3333, 0.1667, 0.3809], ["Si", 0.5, 0.5, 0.3809], ["Si", 0.6667, 0.8333, 0.3809], ["Si", 0.5, 1.0, 0.3809], ["Si", 0.6667, 0.3333, 0.3809], ["Si", 0.8333, 0.6667, 0.3809], ["Si", 0.8333, 0.1667, 0.3809], ["C", 0.1667, 0.6667, 0.3671], ["C", 0.3333, 0.0, 0.3671], ["C", 0.1667, 0.1667, 0.3671], ["C", 0.3333, 0.5, 0.3671], ["C", 0.5, 0.8333, 0.3671], ["C", 0.5, 0.3333, 0.3671], ["C", 0.6667, 0.6667, 0.3671], ["C", 0.8333, 0.0, 0.3671], ["C", 0.6667, 0.1667, 0.3671], ["C", 0.8333, 0.5, 0.3671], ["C", 0.0, 0.8333, 0.3671], ["C", 0.0, 0.3333, 0.3671], ["H", 0.1667, 0.6667, 0.3435], ["H", 0.3333, 0.0, 0.3435], ["H", 0.1667, 0.1667, 0.3435], ["H", 0.3333, 0.5, 0.3435], ["H", 0.5, 0.8333, 0.3435], ["H", 0.5, 0.3333, 0.3435], ["H", 0.6667, 0.6667, 0.3435], ["H", 0.8333, 0.0, 0.3435], ["H", 0.6667, 0.1667, 0.3435], ["H", 0.8333, 0.5, 0.3435], ["H", 0.0, 0.8333, 0.3435], ["H", 0.0, 0.3333, 0.3435], ["Si", 0.9975, 0.5058, 0.9989], ["Si", 0.1663, 0.8388, 0.9996], ["Si", 0.9979, 0.0009, 0.0006], ["Si", 0.1665, 0.3387, 1.0], ["Si", 0.3316, 0.6708, 0.0004], ["Si", 0.3311, 0.1691, 0.0001], ["Si", 0.5016, 0.504, 0.0002], ["Si", 0.6653, 0.8337, 0.9996], ["Si", 0.4944, 0.9992, 0.999], ["Si", 0.6662, 0.3315, 0.9991], ["Si", 0.8314, 0.6668, 0.0002], ["Si", 0.8292, 0.1689, 0.9986], ["C", 0.1646, 0.6698, 0.0134], ["C", 0.331, 0.003, 0.0141], ["C", 0.165, 0.1708, 0.0139], ["C", 0.334, 0.5042, 0.0138], ["C", 0.4985, 0.8344, 0.0138], ["C", 0.5002, 0.3359, 0.0131], ["C", 0.6662, 0.6682, 0.0142], ["C", 0.8311, 0.0025, 0.0132], ["C", 0.6626, 0.1649, 0.0136], ["C", 0.8316, 0.4998, 0.0138], ["C", 0.999, 0.8342, 0.014], ["C", 0.9988, 0.338, 0.0125], ["Si", 0.1661, 0.6672, 0.0551], ["Si", 0.333, 0.0006, 0.0552], ["Si", 0.1664, 0.1675, 0.0552], ["Si", 0.3337, 0.5009, 0.0553], ["Si", 0.4999, 0.8337, 0.0551], ["Si", 0.5003, 0.3337, 0.0549], ["Si", 0.6665, 0.6668, 0.0553], ["Si", 0.8326, 0.0006, 0.0548], ["Si", 0.6658, 0.166, 0.0548], ["Si", 0.8332, 0.4996, 0.0551], ["Si", 0.0001, 0.8334, 0.0552], ["Si", 0.9996, 0.3342, 0.0547], ["C", 0.1667, 0.5, 0.069], ["C", 0.3333, 0.8333, 0.069], ["C", 0.1667, 1.0, 0.069], ["C", 0.3333, 0.3333, 0.069], ["C", 0.5, 0.6667, 0.069], ["C", 0.5, 0.1667, 0.069], ["C", 0.6667, 0.5, 0.069], ["C", 0.8333, 0.8333, 0.069], ["C", 0.6667, 1.0, 0.069], ["C", 0.8333, 0.3333, 0.069], ["C", 0.0, 0.6667, 0.069], ["C", 0.0, 0.1667, 0.069], ["Si", 0.1667, 0.5, 0.1107], ["Si", 0.3333, 0.8333, 0.1107], ["Si", 0.1667, 1.0, 0.1107], ["Si", 0.3333, 0.3333, 0.1107], ["Si", 0.5, 0.6667, 0.1107], ["Si", 0.5, 0.1667, 0.1107], ["Si", 0.6667, 0.5, 0.1107], ["Si", 0.8333, 0.8333, 0.1107], ["Si", 0.6667, 1.0, 0.1107], ["Si", 0.8333, 0.3333, 0.1107], ["Si", 0.0, 0.6667, 0.1107], ["Si", 0.0, 0.1667, 0.1107], ["C", 0.1667, 0.6667, 0.1245], ["C", 0.3333, 0.0, 0.1245], ["C", 0.1667, 0.1667, 0.1245], ["C", 0.3333, 0.5, 0.1245], ["C", 0.5, 0.8333, 0.1245], ["C", 0.5, 0.3333, 0.1245], ["C", 0.6667, 0.6667, 0.1245], ["C", 0.8333, 0.0, 0.1245], ["C", 0.6667, 0.1667, 0.1245], ["C", 0.8333, 0.5, 0.1245], ["C", 0.0, 0.8333, 0.1245], ["C", 0.0, 0.3333, 0.1245], ["Si", 0.1667, 0.6667, 0.166], ["Si", 0.3333, 0.0, 0.166], ["Si", 0.1667, 0.1667, 0.166], ["Si", 0.3333, 0.5, 0.166], ["Si", 0.5, 0.8333, 0.166], ["Si", 0.5, 0.3333, 0.166], ["Si", 0.6667, 0.6667, 0.166], ["Si", 0.8333, 0.0, 0.166], ["Si", 0.6667, 0.1667, 0.166], ["Si", 0.8333, 0.5, 0.166], ["Si", 0.0, 0.8333, 0.166], ["Si", 0.0, 0.3333, 0.166], ["C", 1.0, 0.5, 0.1797], ["C", 0.1667, 0.8333, 0.1797], ["C", 0.0, 0.0, 0.1797], ["C", 0.1667, 0.3333, 0.1797], ["C", 0.3333, 0.6667, 0.1797], ["C", 0.3333, 0.1667, 0.1797], ["C", 0.5, 0.5, 0.1797], ["C", 0.6667, 0.8333, 0.1797], ["C", 0.5, 1.0, 0.1797], ["C", 0.6667, 0.3333, 0.1797], ["C", 0.8333, 0.6667, 0.1797], ["C", 0.8333, 0.1667, 0.1797], ["Si", 1.0, 0.5, 0.2213], ["Si", 0.1667, 0.8333, 0.2213], ["Si", 0.0, 0.0, 0.2213], ["Si", 0.1667, 0.3333, 0.2213], ["Si", 0.3333, 0.6667, 0.2213], ["Si", 0.3333, 0.1667, 0.2213], ["Si", 0.5, 0.5, 0.2213], ["Si", 0.6667, 0.8333, 0.2213], ["Si", 0.5, 1.0, 0.2213], ["Si", 0.6667, 0.3333, 0.2213], ["Si", 0.8333, 0.6667, 0.2213], ["Si", 0.8333, 0.1667, 0.2213], ["C", 0.1667, 0.6667, 0.2352], ["C", 0.3333, 0.0, 0.2352], ["C", 0.1667, 0.1667, 0.2352], ["C", 0.3333, 0.5, 0.2352], ["C", 0.5, 0.8333, 0.2352], ["C", 0.5, 0.3333, 0.2352], ["C", 0.6667, 0.6667, 0.2352], ["C", 0.8333, 0.0, 0.2352], ["C", 0.6667, 0.1667, 0.2352], ["C", 0.8333, 0.5, 0.2352], ["C", 0.0, 0.8333, 0.2352], ["C", 0.0, 0.3333, 0.2352], ["H", 0.1667, 0.6667, 0.2587], ["H", 0.3333, 0.0, 0.2587], ["H", 0.1667, 0.1667, 0.2587], ["H", 0.3333, 0.5, 0.2587], ["H", 0.5, 0.8333, 0.2587], ["H", 0.5, 0.3333, 0.2587], ["H", 0.6667, 0.6667, 0.2587], ["H", 0.8333, 0.0, 0.2587], ["H", 0.6667, 0.1667, 0.2587], ["H", 0.8333, 0.5, 0.2587], ["H", 0.0, 0.8333, 0.2587], ["H", 0.0, 0.3333, 0.2587], ["Sn", 0.1617, 0.7274, 0.718], ["Sn", 0.6418, 0.468, 0.886], ["O", 0.7243, 0.1081, 0.7985], ["O", 0.1228, 0.5762, 0.686], ["Al", 0.9094, 0.6219, 0.7635], ["Al", 0.4122, 0.1291, 0.8885], ["O", 0.9966, 0.6234, 0.7986], ["O", 0.4722, 0.9827, 0.9641], ["O", 0.6643, 0.814, 0.6392], ["O", 0.3346, 0.6558, 0.6392], ["Sn", 0.1681, 0.5178, 0.9342], ["O", 0.352, 0.3543, 0.6762], ["O", 0.8301, 0.6588, 0.965], ["O", 0.26, 0.2597, 0.8152], ["O", 0.1041, 0.4151, 0.7916], ["O", 0.9208, 0.9499, 0.9068], ["O", 0.1784, 0.8462, 0.6384], ["O", 0.4656, 0.3113, 0.9086], ["O", 0.4881, 0.5035, 0.8016], ["Sn", 0.9895, 0.9195, 0.6794], ["O", 0.7261, 0.4984, 0.7464], ["O", 0.0486, 0.8866, 0.8643], ["O", 0.8053, 0.1775, 0.6398], ["O", 0.1535, 0.1248, 0.7512], ["Al", 0.198, 0.816, 0.8822], ["O", 0.7902, 0.8074, 0.6945], ["O", 0.526, 0.1536, 0.6861], ["Sn", 0.7321, 0.1022, 0.7559], ["Sn", 0.6897, 0.2456, 0.8272], ["Sn", 0.5449, 0.6858, 0.9337], ["Sn", 0.1112, 0.0898, 0.8418], ["O", 0.7982, 0.6522, 0.8587], ["O", 0.7902, 0.4488, 0.9132], ["Sn", 0.3384, 0.3306, 0.9381], ["O", 0.5852, 0.2871, 0.8615], ["Al", 0.872, 0.7859, 0.8887], ["O", 0.1324, 0.9457, 0.8099], ["Al", 0.6551, 0.3614, 0.7153], ["O", 0.6731, 0.3302, 0.9636], ["O", 0.4859, 0.8264, 0.9187], ["O", 0.0036, 0.5424, 0.7416], ["O", 0.8846, 0.393, 0.8389], ["O", 0.7718, 0.0984, 0.9069], ["Sn", 0.0813, 0.5277, 0.8253], ["Sn", 0.64, 0.665, 0.6689], ["O", 0.3493, 0.5134, 0.9183], ["O", 0.3627, 0.9937, 0.7517], ["O", 0.2996, 0.562, 0.8273], ["O", 0.1821, 0.3607, 0.9638], ["Al", 0.4805, 0.7362, 0.727], ["O", 0.1749, 0.8456, 0.9631], ["O", 0.7912, 0.3592, 0.6878], ["O", 0.005, 0.9961, 0.6398], ["O", 0.5866, 0.6815, 0.7493], ["O", 0.3627, 0.1771, 0.6378], ["Al", 0.9789, 0.0886, 0.7399], ["Al", 0.7264, 0.7923, 0.7754], ["O", 0.8231, 0.9621, 0.7581], ["Al", 0.3374, 0.8491, 0.9405], ["O", 0.161, 0.1723, 0.9188], ["O", 0.4574, 0.3082, 0.7298], ["O", 0.3054, 0.4233, 0.7608], ["Al", 0.4975, 0.3513, 0.6572], ["Sn", 0.1265, 0.4458, 0.7467], ["O", 0.9884, 0.4868, 0.6356], ["O", 0.9787, 0.7451, 0.9144], ["O", 0.6294, 0.8107, 0.8051], ["Al", 0.4801, 0.0348, 0.7215], ["O", 0.4637, 0.6484, 0.6921], ["Sn", 0.2585, 0.4997, 0.6706], ["O", 0.0577, 0.7992, 0.7477], ["Al", 0.2775, 0.4199, 0.7999], ["Al", 0.7355, 0.9725, 0.8278], ["O", 0.6402, 0.2015, 0.736], ["Sn", 0.3399, 0.9962, 0.6624], ["Sn", 0.5156, 0.6482, 0.8358], ["O", 0.901, 0.9712, 0.827], ["O", 0.2628, 0.9704, 0.9114], ["Sn", 0.7408, 0.244, 0.9316], ["O", 0.6814, 0.6585, 0.907], ["O", 0.3227, 0.1712, 0.9644], ["O", 0.6629, 0.8232, 0.9643], ["O", 0.8321, 0.6535, 0.6404], ["O", 0.4947, 0.4722, 0.8565], ["O", 0.5729, 0.9327, 0.7312], ["O", 0.9947, 0.996, 0.9654], ["Sn", 0.9805, 0.164, 0.9018], ["O", 0.3461, 0.8826, 0.698], ["O", 0.058, 0.2204, 0.8623], ["Sn", 0.1955, 0.9801, 0.7692], ["O", 0.5128, 0.0219, 0.6383], ["O", 0.9447, 0.2328, 0.7459], ["O", 0.213, 0.0373, 0.6899], ["O", 0.1786, 0.3802, 0.7092], ["O", 0.6333, 0.4746, 0.6845], ["O", 0.6879, 0.083, 0.8501], ["Sn", 0.9614, 0.7515, 0.8274], ["Sn", 0.5222, 0.4695, 0.7595], ["O", 0.4987, 0.5065, 0.9634], ["O", 0.828, 0.1781, 0.9633], ["O", 0.5542, 0.1226, 0.9092], ["O", 0.2952, 0.6656, 0.7391], ["O", 0.1068, 0.6893, 0.8519], ["O", 0.3128, 0.1538, 0.859], ["O", 0.0091, 0.74, 0.6906], ["O", 0.3226, 0.6781, 0.9636], ["O", 0.2074, 0.7053, 0.914], ["O", 0.9986, 0.3541, 0.9156], ["Al", 0.435, 0.3001, 0.8342], ["O", 0.6203, 0.8269, 0.8605], ["Sn", 0.9246, 0.5526, 0.6686], ["Sn", 0.0928, 0.9589, 0.9334], ["Sn", 0.5751, 0.9673, 0.8855], ["O", 0.5409, 0.2727, 0.806], ["O", 0.3839, 0.9394, 0.8696], ["O", 0.5173, 0.5046, 0.6362], ["Sn", 0.2508, 0.2307, 0.7098], ["Al", 0.8979, 0.5924, 0.9386], ["O", 0.0162, 0.0907, 0.7029], ["Al", 0.6839, 0.2102, 0.6601], ["O", 0.16, 0.3482, 0.6391], ["O", 0.8309, 0.7153, 0.7868], ["O", 0.6451, 0.3272, 0.6372], ["O", 0.0008, 0.5249, 0.9614]]}, "structure_after_r2scan": {"lattice_angstrom": [[9.228, 5.328, 0.0], [-9.228, 5.328, 0.0], [0.0, 0.0, 45.503]], "sites_fractional": [["Si", 0.999, 0.4972, 0.6004], ["Si", 0.1686, 0.8331, 0.6023], ["Si", 0.0003, 0.998, 0.604], ["Si", 0.1658, 0.3353, 0.6036], ["Si", 0.3333, 0.6633, 0.6036], ["Si", 0.3359, 0.1672, 0.6014], ["Si", 0.5024, 0.5027, 0.5998], ["Si", 0.6674, 0.8305, 0.6038], ["Si", 0.504, 0.0014, 0.6018], ["Si", 0.6644, 0.3321, 0.6003], ["Si", 0.8343, 0.6639, 0.6031], ["Si", 0.8309, 0.1681, 0.6042], ["C", 0.1679, 0.6664, 0.5888], ["C", 0.335, 0.9998, 0.5885], ["C", 0.167, 0.1665, 0.5901], ["C", 0.3337, 0.4993, 0.5884], ["C", 0.5007, 0.8324, 0.5897], ["C", 0.4994, 0.334, 0.5874], ["C", 0.6705, 0.6677, 0.5882], ["C", 0.8337, 0.0007, 0.5905], ["C", 0.6669, 0.1671, 0.5878], ["C", 0.8319, 0.4989, 0.5881], ["C", 0.0001, 0.8316, 0.5895], ["C", 0.9988, 0.3303, 0.5884], ["Si", 0.1674, 0.6669, 0.5471], ["Si", 0.3335, 0.9997, 0.5469], ["Si", 0.1663, 0.1667, 0.5476], ["Si", 0.3328, 0.4998, 0.547], ["Si", 0.5001, 0.833, 0.5476], ["Si", 0.4995, 0.3332, 0.5462], ["Si", 0.668, 0.6674, 0.5469], ["Si", 0.8334, 0.0004, 0.548], ["Si", 0.667, 0.1666, 0.5467], ["Si", 0.8328, 0.5, 0.5467], ["Si", 0.9996, 0.8327, 0.5474], ["Si", 0.9995, 0.3319, 0.5471], ["C", 0.1667, 0.5, 0.5332], ["C", 0.3333, 0.8333, 0.5332], ["C", 0.1667, 1.0, 0.5332], ["C", 0.3333, 0.3333, 0.5332], ["C", 0.5, 0.6667, 0.5332], ["C", 0.5, 0.1667, 0.5332], ["C", 0.6667, 0.5, 0.5332], ["C", 0.8333, 0.8333, 0.5332], ["C", 0.6667, 1.0, 0.5332], ["C", 0.8333, 0.3333, 0.5332], ["C", 0.0, 0.6667, 0.5332], ["C", 0.0, 0.1667, 0.5332], ["Si", 0.1667, 0.5, 0.4916], ["Si", 0.3333, 0.8333, 0.4916], ["Si", 0.1667, 1.0, 0.4916], ["Si", 0.3333, 0.3333, 0.4916], ["Si", 0.5, 0.6667, 0.4916], ["Si", 0.5, 0.1667, 0.4916], ["Si", 0.6667, 0.5, 0.4916], ["Si", 0.8333, 0.8333, 0.4916], ["Si", 0.6667, 1.0, 0.4916], ["Si", 0.8333, 0.3333, 0.4916], ["Si", 0.0, 0.6667, 0.4916], ["Si", 0.0, 0.1667, 0.4916], ["C", 0.1667, 0.6667, 0.4777], ["C", 0.3333, 0.0, 0.4777], ["C", 0.1667, 0.1667, 0.4777], ["C", 0.3333, 0.5, 0.4777], ["C", 0.5, 0.8333, 0.4777], ["C", 0.5, 0.3333, 0.4777], ["C", 0.6667, 0.6667, 0.4777], ["C", 0.8333, 0.0, 0.4777], ["C", 0.6667, 0.1667, 0.4777], ["C", 0.8333, 0.5, 0.4777], ["C", 0.0, 0.8333, 0.4777], ["C", 0.0, 0.3333, 0.4777], ["Si", 0.1667, 0.6667, 0.4362], ["Si", 0.3333, 0.0, 0.4362], ["Si", 0.1667, 0.1667, 0.4362], ["Si", 0.3333, 0.5, 0.4362], ["Si", 0.5, 0.8333, 0.4362], ["Si", 0.5, 0.3333, 0.4362], ["Si", 0.6667, 0.6667, 0.4362], ["Si", 0.8333, 0.0, 0.4362], ["Si", 0.6667, 0.1667, 0.4362], ["Si", 0.8333, 0.5, 0.4362], ["Si", 0.0, 0.8333, 0.4362], ["Si", 0.0, 0.3333, 0.4362], ["C", 1.0, 0.5, 0.4225], ["C", 0.1667, 0.8333, 0.4225], ["C", 0.0, 0.0, 0.4225], ["C", 0.1667, 0.3333, 0.4225], ["C", 0.3333, 0.6667, 0.4225], ["C", 0.3333, 0.1667, 0.4225], ["C", 0.5, 0.5, 0.4225], ["C", 0.6667, 0.8333, 0.4225], ["C", 0.5, 1.0, 0.4225], ["C", 0.6667, 0.3333, 0.4225], ["C", 0.8333, 0.6667, 0.4225], ["C", 0.8333, 0.1667, 0.4225], ["Si", 1.0, 0.5, 0.3809], ["Si", 0.1667, 0.8333, 0.3809], ["Si", 0.0, 0.0, 0.3809], ["Si", 0.1667, 0.3333, 0.3809], ["Si", 0.3333, 0.6667, 0.3809], ["Si", 0.3333, 0.1667, 0.3809], ["Si", 0.5, 0.5, 0.3809], ["Si", 0.6667, 0.8333, 0.3809], ["Si", 0.5, 1.0, 0.3809], ["Si", 0.6667, 0.3333, 0.3809], ["Si", 0.8333, 0.6667, 0.3809], ["Si", 0.8333, 0.1667, 0.3809], ["C", 0.1667, 0.6667, 0.3671], ["C", 0.3333, 0.0, 0.3671], ["C", 0.1667, 0.1667, 0.3671], ["C", 0.3333, 0.5, 0.3671], ["C", 0.5, 0.8333, 0.3671], ["C", 0.5, 0.3333, 0.3671], ["C", 0.6667, 0.6667, 0.3671], ["C", 0.8333, 0.0, 0.3671], ["C", 0.6667, 0.1667, 0.3671], ["C", 0.8333, 0.5, 0.3671], ["C", 0.0, 0.8333, 0.3671], ["C", 0.0, 0.3333, 0.3671], ["H", 0.1667, 0.6667, 0.3435], ["H", 0.3333, 0.0, 0.3435], ["H", 0.1667, 0.1667, 0.3435], ["H", 0.3333, 0.5, 0.3435], ["H", 0.5, 0.8333, 0.3435], ["H", 0.5, 0.3333, 0.3435], ["H", 0.6667, 0.6667, 0.3435], ["H", 0.8333, 0.0, 0.3435], ["H", 0.6667, 0.1667, 0.3435], ["H", 0.8333, 0.5, 0.3435], ["H", 0.0, 0.8333, 0.3435], ["H", 0.0, 0.3333, 0.3435], ["Si", 0.9982, 0.5028, 0.9994], ["Si", 0.1672, 0.8364, 0.9998], ["Si", 0.9983, 0.9986, 0.0004], ["Si", 0.1669, 0.3358, 0.0002], ["Si", 0.3323, 0.6681, 0.001], ["Si", 0.3315, 0.1662, 0.0003], ["Si", 0.5021, 0.501, 0.0007], ["Si", 0.6659, 0.8313, 0.9997], ["Si", 0.4955, 0.9968, 0.9992], ["Si", 0.6662, 0.3293, 0.9993], ["Si", 0.8319, 0.6645, 0.0002], ["Si", 0.8302, 0.1668, 0.9989], ["C", 0.1652, 0.6676, 0.0134], ["C", 0.3321, 0.0009, 0.014], ["C", 0.1652, 0.1683, 0.0137], ["C", 0.3343, 0.5017, 0.0137], ["C", 0.4994, 0.8325, 0.0137], ["C", 0.5003, 0.3332, 0.0131], ["C", 0.6669, 0.6661, 0.014], ["C", 0.8318, 0.0004, 0.013], ["C", 0.6633, 0.1631, 0.0135], ["C", 0.8319, 0.4977, 0.0137], ["C", 0.9994, 0.8322, 0.0138], ["C", 0.9994, 0.3356, 0.0125], ["Si", 0.1661, 0.6669, 0.0552], ["Si", 0.3331, 0.0002, 0.0553], ["Si", 0.1663, 0.167, 0.0552], ["Si", 0.3337, 0.5005, 0.0554], ["Si", 0.5001, 0.8333, 0.0552], ["Si", 0.5003, 0.3332, 0.0551], ["Si", 0.6667, 0.6664, 0.0554], ["Si", 0.8327, 0.0001, 0.0549], ["Si", 0.6657, 0.1656, 0.0549], ["Si", 0.8332, 0.4993, 0.0552], ["Si", 0.0002, 0.833, 0.0552], ["Si", 0.9997, 0.3338, 0.0548], ["C", 0.1667, 0.5, 0.069], ["C", 0.3333, 0.8333, 0.069], ["C", 0.1667, 1.0, 0.069], ["C", 0.3333, 0.3333, 0.069], ["C", 0.5, 0.6667, 0.069], ["C", 0.5, 0.1667, 0.069], ["C", 0.6667, 0.5, 0.069], ["C", 0.8333, 0.8333, 0.069], ["C", 0.6667, 1.0, 0.069], ["C", 0.8333, 0.3333, 0.069], ["C", 0.0, 0.6667, 0.069], ["C", 0.0, 0.1667, 0.069], ["Si", 0.1667, 0.5, 0.1107], ["Si", 0.3333, 0.8333, 0.1107], ["Si", 0.1667, 1.0, 0.1107], ["Si", 0.3333, 0.3333, 0.1107], ["Si", 0.5, 0.6667, 0.1107], ["Si", 0.5, 0.1667, 0.1107], ["Si", 0.6667, 0.5, 0.1107], ["Si", 0.8333, 0.8333, 0.1107], ["Si", 0.6667, 1.0, 0.1107], ["Si", 0.8333, 0.3333, 0.1107], ["Si", 0.0, 0.6667, 0.1107], ["Si", 0.0, 0.1667, 0.1107], ["C", 0.1667, 0.6667, 0.1245], ["C", 0.3333, 0.0, 0.1245], ["C", 0.1667, 0.1667, 0.1245], ["C", 0.3333, 0.5, 0.1245], ["C", 0.5, 0.8333, 0.1245], ["C", 0.5, 0.3333, 0.1245], ["C", 0.6667, 0.6667, 0.1245], ["C", 0.8333, 0.0, 0.1245], ["C", 0.6667, 0.1667, 0.1245], ["C", 0.8333, 0.5, 0.1245], ["C", 0.0, 0.8333, 0.1245], ["C", 0.0, 0.3333, 0.1245], ["Si", 0.1667, 0.6667, 0.166], ["Si", 0.3333, 0.0, 0.166], ["Si", 0.1667, 0.1667, 0.166], ["Si", 0.3333, 0.5, 0.166], ["Si", 0.5, 0.8333, 0.166], ["Si", 0.5, 0.3333, 0.166], ["Si", 0.6667, 0.6667, 0.166], ["Si", 0.8333, 0.0, 0.166], ["Si", 0.6667, 0.1667, 0.166], ["Si", 0.8333, 0.5, 0.166], ["Si", 0.0, 0.8333, 0.166], ["Si", 0.0, 0.3333, 0.166], ["C", 1.0, 0.5, 0.1797], ["C", 0.1667, 0.8333, 0.1797], ["C", 0.0, 0.0, 0.1797], ["C", 0.1667, 0.3333, 0.1797], ["C", 0.3333, 0.6667, 0.1797], ["C", 0.3333, 0.1667, 0.1797], ["C", 0.5, 0.5, 0.1797], ["C", 0.6667, 0.8333, 0.1797], ["C", 0.5, 1.0, 0.1797], ["C", 0.6667, 0.3333, 0.1797], ["C", 0.8333, 0.6667, 0.1797], ["C", 0.8333, 0.1667, 0.1797], ["Si", 1.0, 0.5, 0.2213], ["Si", 0.1667, 0.8333, 0.2213], ["Si", 0.0, 0.0, 0.2213], ["Si", 0.1667, 0.3333, 0.2213], ["Si", 0.3333, 0.6667, 0.2213], ["Si", 0.3333, 0.1667, 0.2213], ["Si", 0.5, 0.5, 0.2213], ["Si", 0.6667, 0.8333, 0.2213], ["Si", 0.5, 1.0, 0.2213], ["Si", 0.6667, 0.3333, 0.2213], ["Si", 0.8333, 0.6667, 0.2213], ["Si", 0.8333, 0.1667, 0.2213], ["C", 0.1667, 0.6667, 0.2352], ["C", 0.3333, 0.0, 0.2352], ["C", 0.1667, 0.1667, 0.2352], ["C", 0.3333, 0.5, 0.2352], ["C", 0.5, 0.8333, 0.2352], ["C", 0.5, 0.3333, 0.2352], ["C", 0.6667, 0.6667, 0.2352], ["C", 0.8333, 0.0, 0.2352], ["C", 0.6667, 0.1667, 0.2352], ["C", 0.8333, 0.5, 0.2352], ["C", 0.0, 0.8333, 0.2352], ["C", 0.0, 0.3333, 0.2352], ["H", 0.1667, 0.6667, 0.2587], ["H", 0.3333, 0.0, 0.2587], ["H", 0.1667, 0.1667, 0.2587], ["H", 0.3333, 0.5, 0.2587], ["H", 0.5, 0.8333, 0.2587], ["H", 0.5, 0.3333, 0.2587], ["H", 0.6667, 0.6667, 0.2587], ["H", 0.8333, 0.0, 0.2587], ["H", 0.6667, 0.1667, 0.2587], ["H", 0.8333, 0.5, 0.2587], ["H", 0.0, 0.8333, 0.2587], ["H", 0.0, 0.3333, 0.2587], ["Sn", 0.1634, 0.7201, 0.7172], ["Sn", 0.6445, 0.4584, 0.8865], ["O", 0.7282, 0.0966, 0.7985], ["O", 0.1223, 0.5688, 0.6859], ["Al", 0.9128, 0.6135, 0.7635], ["Al", 0.4125, 0.12, 0.889], ["O", 0.9948, 0.6126, 0.7992], ["O", 0.476, 0.9787, 0.9639], ["O", 0.6664, 0.8134, 0.6392], ["O", 0.336, 0.6546, 0.6393], ["Sn", 0.1701, 0.5113, 0.9347], ["O", 0.3544, 0.3502, 0.6762], ["O", 0.8312, 0.6542, 0.9648], ["O", 0.2628, 0.2489, 0.8151], ["O", 0.11, 0.4113, 0.7916], ["O", 0.9253, 0.9427, 0.906], ["O", 0.1778, 0.843, 0.6386], ["O", 0.4666, 0.3038, 0.9086], ["O", 0.4934, 0.49, 0.8013], ["Sn", 0.9898, 0.9135, 0.6784], ["O", 0.728, 0.4898, 0.7462], ["O", 0.0541, 0.8758, 0.8641], ["O", 0.8068, 0.1745, 0.6395], ["O", 0.1559, 0.1166, 0.7507], ["Al", 0.2018, 0.8078, 0.8826], ["O", 0.792, 0.8027, 0.6942], ["O", 0.5278, 0.1513, 0.6863], ["Sn", 0.7347, 0.0945, 0.7558], ["Sn", 0.6934, 0.2331, 0.8279], ["Sn", 0.5487, 0.6776, 0.9344], ["Sn", 0.1163, 0.0788, 0.8422], ["O", 0.8023, 0.6435, 0.8588], ["O", 0.7927, 0.4403, 0.9133], ["Sn", 0.3393, 0.3247, 0.9384], ["O", 0.5914, 0.2792, 0.8617], ["Al", 0.8762, 0.7762, 0.8892], ["O", 0.1378, 0.9371, 0.8095], ["Al", 0.6564, 0.3539, 0.7143], ["O", 0.6723, 0.3261, 0.9635], ["O", 0.4901, 0.8177, 0.9187], ["O", 0.0066, 0.5351, 0.7419], ["O", 0.8906, 0.3778, 0.8387], ["O", 0.7741, 0.092, 0.9071], ["Sn", 0.0847, 0.5201, 0.8255], ["Sn", 0.6431, 0.6624, 0.6678], ["O", 0.3525, 0.5081, 0.9183], ["O", 0.3719, 0.994, 0.7521], ["O", 0.3056, 0.5518, 0.8271], ["O", 0.1832, 0.3564, 0.9636], ["Al", 0.4833, 0.7297, 0.7265], ["O", 0.1778, 0.842, 0.9631], ["O", 0.7927, 0.355, 0.6873], ["O", 0.0068, 0.9957, 0.6397], ["O", 0.588, 0.6737, 0.7491], ["O", 0.3647, 0.1751, 0.6379], ["Al", 0.981, 0.0806, 0.7397], ["Al", 0.7295, 0.7839, 0.7747], ["O", 0.8251, 0.9542, 0.7578], ["Al", 0.3411, 0.8385, 0.9417], ["O", 0.164, 0.1664, 0.9184], ["O", 0.4587, 0.3014, 0.7293], ["O", 0.3091, 0.4173, 0.7608], ["Al", 0.4998, 0.3488, 0.6568], ["Sn", 0.1301, 0.44, 0.7465], ["O", 0.9909, 0.4863, 0.6356], ["O", 0.9817, 0.7366, 0.9148], ["O", 0.6332, 0.7987, 0.805], ["Al", 0.4841, 0.03, 0.7211], ["O", 0.4663, 0.643, 0.6918], ["Sn", 0.2599, 0.4963, 0.6698], ["O", 0.0659, 0.7921, 0.7482], ["Al", 0.2804, 0.4097, 0.7999], ["Al", 0.7388, 0.9581, 0.8283], ["O", 0.6462, 0.1953, 0.7356], ["Sn", 0.3409, 0.9934, 0.6618], ["Sn", 0.5201, 0.6366, 0.8355], ["O", 0.9034, 0.9516, 0.8273], ["O", 0.2616, 0.9648, 0.9104], ["Sn", 0.7369, 0.234, 0.9326], ["O", 0.684, 0.6497, 0.9069], ["O", 0.3226, 0.1656, 0.9643], ["O", 0.6644, 0.8199, 0.9641], ["O", 0.832, 0.6527, 0.6405], ["O", 0.4996, 0.4619, 0.8562], ["O", 0.5746, 0.9256, 0.7311], ["O", 0.9961, 0.9927, 0.965], ["Sn", 0.9828, 0.1572, 0.902], ["O", 0.3472, 0.88, 0.6979], ["O", 0.0545, 0.2038, 0.8617], ["Sn", 0.202, 0.9752, 0.769], ["O", 0.515, 0.0213, 0.6385], ["O", 0.9484, 0.2254, 0.7464], ["O", 0.2129, 0.0309, 0.6897], ["O", 0.1813, 0.3753, 0.7091], ["O", 0.6356, 0.4715, 0.6845], ["O", 0.6915, 0.0697, 0.8501], ["Sn", 0.9617, 0.746, 0.827], ["Sn", 0.5246, 0.4622, 0.7586], ["O", 0.4999, 0.5005, 0.9635], ["O", 0.8304, 0.175, 0.9633], ["O", 0.5549, 0.1136, 0.9093], ["O", 0.2981, 0.6599, 0.7386], ["O", 0.1132, 0.6805, 0.8519], ["O", 0.3181, 0.1458, 0.8587], ["O", 0.0086, 0.7341, 0.6909], ["O", 0.3241, 0.6735, 0.9638], ["O", 0.2126, 0.6998, 0.9142], ["O", 0.0069, 0.3503, 0.9143], ["Al", 0.4398, 0.2903, 0.834], ["O", 0.6217, 0.8154, 0.8601], ["Sn", 0.9227, 0.5484, 0.668], ["Sn", 0.0964, 0.9525, 0.9341], ["Sn", 0.578, 0.9583, 0.8859], ["O", 0.5446, 0.2579, 0.8065], ["O", 0.3878, 0.9308, 0.8698], ["O", 0.5173, 0.5015, 0.6363], ["Sn", 0.2504, 0.2239, 0.709], ["Al", 0.8984, 0.5844, 0.9392], ["O", 0.0167, 0.0838, 0.7027], ["Al", 0.6843, 0.2055, 0.6592], ["O", 0.1618, 0.3448, 0.639], ["O", 0.835, 0.7082, 0.7861], ["O", 0.6472, 0.326, 0.6372], ["O", 0.0022, 0.5191, 0.9614]]}, "definitions": "The barrier for holes is the channel's valence edge less the insulator's, and that for electrons is the insulator's conduction edge less the channel's. By our own rule, the glass's valence edge passes over one filled level for every 20 anions, which in oxides usually puts it 0.2 to 0.7 eV under the highest, and with nitrogen can put it further. Its conduction edge passes over up to as many empty levels that are spread over fewer than ten atoms.", "run_times": ["r²SCAN and HSE06 on the channel's crystal (8 atoms): 8 s on 16 vCPUs (Intel Xeon).", "melt, quench and vibrations of the glass with PET-MAD, 6 runs (112 atoms): 1,920 to 2,768 s each on 4 vCPUs (AMD EPYC).", "r²SCAN relaxation of the glass in the DFT code, 6 runs (112 atoms): 139 to 294 s each on 16 vCPUs (AMD EPYC, Intel Xeon).", "levels of the glass in the DFT code, once with HSE06 and twice with dielectric-dependent PBE0, 6 runs (112 atoms): 239 to 422 s each on 16 vCPUs (AMD EPYC, Intel Xeon).", "melt and quench of the insulator on the channel with PET-MAD, 10 runs (292 atoms): 765 to 1,965 s each on 16 vCPUs (AMD EPYC, Intel Xeon).", "r²SCAN relaxation of the stack in the DFT code, 10 runs (388 atoms): 215 to 1,196 s each on 16 vCPUs (AMD EPYC, Intel Xeon)."]}